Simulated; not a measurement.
{"formula": "RbRhNp2S4", "space_group": "Cmcm", "property": "Bader charges", "method": {"name": "r²SCAN, with Bader's analysis of the density", "program": "our DFT code", "known_error": "In our tests on over 100 crystals, our DFT code's and VASP's mean charges of an element differed by 0.01 e in the median, and by about 0.3 e at most, in perchlorates, where our DFT code's match a calculation with all the electrons."}, "notes": ["Sites are numbered by element in the order of the structure's list, and are given only where an element's atoms differ by 0.05 e or more.", "A Bader charge is not an oxidation state: in a salt it's usually smaller, and in an alloy it also counts how the atoms share the space.", "Our own script averages the atoms' charges, and gives any maximum of the density on a bond between two like atoms of a non-metal or metalloid to those atoms.", "Electrons between the atoms, as in an electride, count as an atom's unless the density has a maximum there.", "The values leave out spin–orbit coupling.", "The remaining notes are on the crystal's structure and ground state.", "A partly filled 5f shell has several states in r²SCAN, and a calculation can end in one that is up to 0.1 eV per atom above the lowest, with another gap and another ranking of the magnetic orders. In our tests, r²SCAN's volumes for metals with moments on uranium, plutonium or americium ran from 6% too small to 15% too large.", "The ground state's moments on neptunium are the spins alone, without the orbital moments that spin–orbit coupling brings. The real moments on neptunium, and their order, may be quite different, and in many such metals they vanish.", "DFT can miss strong correlation in the 5f bands of neptunium, so the real states at the Fermi level may be quite different.", "r²SCAN can give a metal moments that are too large, or that the real one lacks, and can choose the wrong order."], "caution": "The crystal's structure or ground state is in some doubt; see the notes after the results.", "structure": {"cell": {"a": 3.899, "b": 14.231, "c": 13.855}, "sites": [["Rb", "4c", 0, 0.1043, 0.25], ["Rh", "4c", 0, 0.8357, 0.25], ["Np", "8f", 0, 0.3656, 0.0624], ["S", "4a", 0, 0, 0], ["S", "4c", 0, 0.425, 0.25], ["S", "8f", 0, 0.2645, 0.6078]], "relaxed_in": "r²SCAN", "starting_structure": "a calculated one from the Alexandria database"}, "values": {"mean_charges_e": {"Rb": 0.81, "Rh": 0.02, "Np": 1.84, "S": -1.13}, "charges_of_unlike_sites_e": {"S1": -1.31, "S2": -0.9, "S3": -1.15}, "mean_basin_volumes_Å3": {"Rb": 25.4, "Rh": 19.2, "Np": 20.3, "S": 26.7}}, "ground_state": {"method": "r²SCAN", "program": "our DFT code", "energy_above_hull_meV_per_atom": 68, "magnetic_order": "ferrimagnetic", "kind_of_order_is_decided_in_this_method": false}, "notes_on_the_results": {"notes": ["The remaining notes are on the crystal's structure and ground state.", "The magnetic order is undecided, since the lowest states are too close to rank with confidence."]}, "run_times": {"this_property": ["Our DFT code, r²SCAN single point with Bader charges (16 atoms, 240 k-points, spin-polarised): 2.0 min on 16 vCPUs (Intel Xeon)."]}}